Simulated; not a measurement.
{"formula": "Fe7Ge4", "space_group": "P-6m2", "property": "magnetic moments under pressure", "method": {"name": "r²SCAN, from cells of slightly less and more volume with the shape and atoms relaxed, at 0 K", "program": "dft", "known_error": "In our tests of r²SCAN on three strongly magnetic metals, the net moment's fall with pressure was within 12% of the measured one in two of them, but three times too small in YFe₂, and in 29 crystals whose d ln m/d ln V was 1 or more, another meta-GGA found no magnetic order in half, and typically differed by a factor of two in the rest."}, "notes": ["The remaining notes are on the crystal's structure and ground state.", "r²SCAN puts the magnetic metals Cr, Fe and Co too low in energy beside many of their compounds, so one that has been made can seem unstable, most of all where that element is among its competing phases.", "r²SCAN can give a metal moments that are too large, or that the real one lacks, and can choose the wrong order."], "caution": "Some of these results are doubtful; see the notes after them.", "structure": {"cell": {"a": 4.08, "c": 10.004}, "sites": [["Fe", "1a", 0, 0, 0], ["Fe", "2h", "1/3", "2/3", 0.1243], ["Fe", "2h", "1/3", "2/3", 0.3719], ["Fe", "2i", "2/3", "1/3", 0.2634], ["Ge", "1e", "2/3", "1/3", 0], ["Ge", "1f", "2/3", "1/3", 0.5], ["Ge", "2g", 0, 0, 0.2519]], "relaxed_in": "r²SCAN", "starting_structure": "a calculated one from the Alexandria database"}, "values": {"log_moment_slope_with_log_volume": 0.79, "hydrostatic_bulk_modulus_GPa": 138}, "ground_state": {"method": "r²SCAN", "program": "dft", "energy_above_hull_meV_per_atom": 108, "magnetic_order": "ferromagnetic"}, "notes_on_the_results": {"notes": ["With 2% less and more volume (steps of 0.02 in ln V), and the shape and atoms relaxed, in the same magnetic order, the pressure changes by +2.96 and −2.55 GPa, which is a bulk modulus of 138 GPa. Each 1% of volume changes a by 0.30% and c by 0.39%.", "The integral of the spin density's size, which is 1.71 μB per atom, changes by −1.53% when squeezed and by +1.62% when stretched, so d ln m/d ln V is 0.79. The net moment changes by −0.199 and +0.222 μB per formula unit.", "Its elastic constants didn't settle whether the structure is mechanically stable, and these results are for it with its symmetry kept.", "The remaining notes are on the crystal's structure and ground state.", "Another structure of this formula, one from the Materials Project in space group P6_3/mmc, lies 15 meV per atom below the crystal."]}, "run_times": {"this_property": ["r²SCAN relaxation in a fixed cell, 7 runs (11 atoms, 720 k-points, spin-polarised): from 25 s (3 steps) to 36 s (4 steps) on 16 vCPUs (AMD EPYC), summing to 3.5 min."]}}